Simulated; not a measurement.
{"formula": "Ag2O", "space_group": "Pn-3m", "property": "point defect", "of": {"defect": "Sr on Ag's site"}, "method": {"name": "r²SCAN supercell at one k-point, searched from several starting structures in PBEsol, corrected for its size, and set against HSE06's band edges", "program": "VASP 6.6.1, with our DFT code for the band edges and the permittivity, and pydefect 0.10.1 for the correction", "known_error": "Twenty donors' levels were 0.15 eV from measured ones on average, but the seven deeper than 0.1 eV were 0.4 off and the worst 1.4; formation energies were 0.5 eV off for Schottky and Frenkel pairs, nearly all in halides, and a like calculation of neutral oxygen vacancies was 0.8 eV off."}, "notes": ["Only the nearest neighbours are listed, so longer bonds may be left out.", "The remaining notes are on the crystal's structure and ground state.", "r²SCAN puts Cu's and Ag's filled d levels too high, so such a compound's gap is typically 0.8 to 1.5 eV too narrow, and can close."], "caution": "Some of these results are doubtful; see the notes after them.", "values": {"host_band_gap_eV": 1.14, "stable_charges": [1, 0], "further_charges_may_be_stable": true, "transition_levels": [{"charges": "+1/0", "above_valence_band_eV": 0.99, "below_conduction_band_eV": 0.15, "kind": "shallow donor"}], "formation_energy_with_fermi_level_at_valence_band_top_eV": {"+1": 0.77, "0": 1.76}, "formation_energy_with_fermi_level_in_mid_gap_eV": 1.34, "growth_for_these_energies": {"chemical_potentials_from_elements_at_0_K_eV": {"Sr": -6.42, "Ag": -0.07}, "in_equilibrium_with": ["solid Ag₃O from the Materials Project", "solid SrAg₂O₄ (structure by analogy)"]}}, "structure": {"origin_choice": 2, "cell": {"a": 4.757}, "sites": [["Ag", "4b", 0, 0, 0], ["O", "2a", 0.25, 0.25, 0.25]], "relaxed_in": "r²SCAN", "starting_structure": "a measured one from the Crystallography Open Database"}, "ground_state": {"method": "r²SCAN", "program": "our DFT code", "energy_above_hull_meV_per_atom": 0, "magnetic_order": "none"}, "notes_on_the_results": {"notes": ["Charges from +1 to −1 were calculated, in a supercell of 48 atoms whose images lie 9.5 Å apart. There, at one mean-value k-point, away from Γ, VASP relaxed ten defect structures with PBEsol, and then, with r²SCAN, the best at each charge that the defect held. A relaxation stops, often at its first step in the second functional, once it is predicted to gain under 4 meV more in the first or 8 meV in the second, and that gain is counted. One that runs out of steps may have up to 50 meV left. The size correction (after Kumagai and Oba) uses a static permittivity of 6.9, from our DFT code's perturbation theory with r²SCAN. That functional gives this crystal a direct gap of only 0.24 eV, so the permittivity is a rough one, from a coarse k-mesh that avoids the points of high symmetry.", "Aligned by the mean electrostatic potential, HSE06's valence-band top lies 0.60 eV below r²SCAN's, and its conduction-band bottom 0.30 eV above r²SCAN's, whose gap is 0.24 eV with the supercell's settings. Unless it is said below, a deep level stays put while those edges move, so its depth changes by that edge's shift.", "The level (+1/0) is shallow: no deeper state of its electron was found by a search that began in PBEsol, and a hydrogen-like model with a calculated band mass of 0.53 free-electron masses binds it by roughly 0.15 eV.", "At a charge of +1, it has 4 O at 2.36 to 2.52 Å, where Ag had 2 O at 2.06 Å, and lies 1.2 Å off the site, and one Ag atom has moved 1.1 Å away from the defect's site.", "By these energies the crystal can't form from O₂ at 1000 K and 1 bar (−1.10 eV for O), so the growth that needs the least of that gas is taken, whether or not it is the best.", "At a charge of −1 the extra electrons spread widely from each of the search's usual starting structures that settled in PBEsol, whose conduction band lies too low. So three distorted starting structures were relaxed again at a k-point where that band lies 1.08 eV higher. None gave a settled structure with those electrons localised in the gap. A DX centre isn't ruled out."]}, "run_times": {"this_property": ["Our DFT code, r²SCAN single point (6 atoms, 5×5×5 k-mesh): 7 s on 4 vCPUs (Intel Xeon).", "Our DFT code, HSE06 single point (6 atoms, 128 k-points): 10 s on 16 vCPUs (AMD EPYC).", "Our DFT code, r²SCAN single point with band energies (6 atoms, 256 k-points, bands at 4 k-points): 9 s on 4 vCPUs (Intel Xeon).", "Our DFT code, r²SCAN DFPT permittivity and Born charges with their ground state (6 atoms, 5×5×5 k-mesh): 2.3 min on 4 vCPUs (Intel Xeon).", "Our DFT code, r²SCAN DFPT Γ-point phonons with their ground state (6 atoms, 5×5×5 k-mesh): 10 min on 4 vCPUs (Intel Xeon).", "pydefect, finite-size charge corrections, 8 runs: 2 to 3 s each on 4 vCPUs (Intel Xeon), summing to 17 s.", "Its runs, timed or not, include those on the perfect crystal, and any on an element, but not those behind its hull of competing phases."]}}